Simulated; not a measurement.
{"material": "amorphous SiO₂/largely crystalline HfO₂ with an oxide layer of 50% Ba and 50% P", "family": "dipole layers between amorphous silica and largely crystalline hafnia", "design": {"dopant": "P", "codopant": "Ba", "share": 50}, "added_cations_1e14_per_cm2": {"Ba": 3.63, "P": 3.63}, "method": "Learned potentials made this structure. NEP89 quenched the two films, and PET-MAD relaxed them, and then, with every mass set to 25 u, melted the middle of the stack at 5000 K, held it at 3200 K for 4.5 ps, cooled it to 1400 K in 9 ps and then to 100 K, and relaxed it. r²SCAN at 500 eV (PAW, Γ point, dipole correction) then relaxed it for up to 12 steps, towards 0.12 eV/Å. Atoms tagged 0 stayed where the potentials put them, and those tagged 2 moved as one body. The undoped stacks' and crystalline oxides' values were calculated beforehand in the DFT code, with the same PAW files. A threshold shift is the vacuum step of a blank, which is the same stack with a layer of HfO₂, less this stack's. In trials with P alone, no chain of bonds joined the silica to the hafnia in 3 of 16 cells. The shift of such a cell is that of two separate faces with the oxide between them, and not of a bonded gate stack.", "check_against_measurements": "This method missed its check: for six elements, differences between mean shifts were 0.32 V off, where 0.25 was allowed and predicting no change gives 0.44. That supports a large change's direction, and not its size. The other quantities are unchecked. No measured shift was compared for Ba. No measured shift was compared for P.", "limits": "There is no silicon channel, gate metal or fixed charge, and the layer was put at the interface by hand. The potentials have no explicit long-range electrostatics. PET-MAD's energies favour large dipoles more than r²SCAN's do, so it probably exaggerates differences between layers. The slab's free faces can set its gap. The melt's height is fixed by an assumed volume for each oxide, which the added thickness mostly repeats.", "note": "This is one small glass. Its step scatters from glass to glass by 0.6 to 1.2 V, depending on the layer, so only the mean of many is a prediction. A state's shares are as the DFT code divides it among the atoms, and another division would give other shares.", "zero_of_the_shifts": "The blank only adds HfO₂ to HfO₂, which should shift nothing, yet its vacuum step lies 0.26 ± 0.05 V from that of the stack with no layer, for an unknown cause. So the zero of these shifts is unsure by about that much, and those from the blank were mostly more negative than the measured ones.", "threshold_shift_of_all_cells_V": {"mean": -0.84, "standard_error": 0.082, "cells": 128, "mean_from_the_stack_with_no_layer": -0.575}, "r2SCAN": {"vacuum_step_hafnia_less_silica_eV": 0.338, "slab_gap_eV": 4.02, "highest_filled_state_shares": {"Si": 0.0, "O": 0.95, "Hf": 0.05, "Ba": 0.0, "P": 0.0}, "lowest_empty_state_shares": {"Si": 0.25, "O": 0.73, "Hf": 0.0, "Ba": 0.01, "P": 0.0}, "threshold_shift_V": -1.756, "largest_force_left_eV_per_angstrom": 0.064, "dopants": {"Ba": {"effective_coordination_number": 5.29, "oxygen_bond_angstrom": 2.736, "share_of_its_oxygens_on_Si": 0.29, "share_of_its_oxygens_on_Hf": 0.62}, "P": {"effective_coordination_number": 3.94, "oxygen_bond_angstrom": 1.542, "share_of_its_oxygens_on_Si": 0.25, "share_of_its_oxygens_on_Hf": 0.56}}, "Si_O_Si_bridges": 45, "oxygens_on_one_Si": 7, "O_O_bonds": 0}, "structure_from_the_learned_potentials": {"cell_angstrom": [10.5, 10.5, 30.0], "elements": "Si O O Si Si Si Si O O Si Si O Si O O O O O O Si O O Si O O O O Si O Si O Si O O O O O O Si O O O Si O Si O Si Si O Si O Si Si O O Si O O O O O O O Si O Si O O O O O O O O O Hf Hf Hf O O O Hf O Hf O Hf O Hf Hf Hf O O O Hf O O Hf Hf O O Hf Hf O O O Hf O O Hf O O Hf O O O O O Hf Hf O O Hf O O Hf O O Hf Hf O O O O O O O O O O O Hf O O O Ba Ba Ba O P O O O O O O O O P Ba O O P O O P O", "tags": "0001100000110101011101100110010111110111010011111000110111100100101010101212122222122221221121121121212111221112112121221122122221112112112111221111111111111111111111", "positions_angstrom": [[0.76, 0.581, 5.947], [4.452, 4.374, 8.113], [8.65, 3.185, 6.836], [3.659, 3.721, 12.214], [9.983, 5.089, 10.449], [4.683, 7.5, 6.647], [5.706, 1.906, 6.04], [0.191, 9.733, 6.654], [2.17, 0.05, 5.295], [8.631, 1.666, 6.247], [6.052, 7.031, 10.562], [4.466, 7.058, 10.334], [9.533, 9.768, 7.796], [2.601, 4.552, 13.076], [4.379, 6.017, 6.034], [0.737, 4.57, 11.362], [1.183, 1.844, 6.872], [1.689, 0.503, 10.974], [1.623, 6.879, 12.172], [8.236, 1.19, 12.253], [5.341, 3.475, 5.775], [5.725, 10.198, 9.46], [8.398, 3.942, 12.74], [3.704, 10.429, 7.55], [3.813, 7.754, 8.002], [4.278, 10.227, 11.626], [10.281, 6.691, 10.209], [9.352, 4.511, 7.44], [2.787, 3.875, 6.136], [1.219, 5.358, 12.774], [4.206, 8.718, 5.656], [9.308, 2.065, 14.987], [10.299, 10.018, 9.214], [9.45, 3.308, 13.754], [2.285, 0.934, 14.613], [6.974, 0.251, 11.845], [7.197, 1.58, 5.497], [6.35, 8.421, 11.344], [3.214, 4.359, 9.184], [8.796, 4.945, 11.538], [8.646, 0.603, 7.49], [3.786, 4.139, 10.66], [1.56, 3.396, 7.084], [2.054, 3.38, 8.629], [3.199, 7.23, 9.361], [5.077, 4.128, 12.954], [0.869, 7.647, 10.958], [3.246, 0.936, 11.139], [2.044, 8.188, 9.955], [7.62, 7.162, 7.795], [9.89, 1.242, 5.254], [4.726, 0.668, 8.58], [5.812, 9.938, 11.076], [3.411, 2.133, 12.208], [8.622, 8.436, 7.792], [0.184, 10.403, 10.738], [7.036, 6.846, 9.296], [3.827, 1.423, 9.698], [7.678, 2.686, 12.001], [9.582, 4.357, 9.036], [0.354, 4.46, 6.805], [0.159, 8.983, 11.562], [4.675, 0.869, 5.32], [4.265, 4.461, 6.489], [9.534, 0.872, 11.32], [3.661, 10.243, 5.925], [2.485, 5.807, 9.156], [8.454, 5.859, 7.211], [6.294, 5.763, 11.549], [5.608, 1.663, 7.657], [0.448, 2.398, 15.48], [6.298, 7.531, 6.908], [4.681, 6.418, 18.698], [6.523, 1.5, 24.744], [9.924, 6.425, 18.951], [5.085, 1.499, 23.218], [5.899, 3.358, 20.127], [10.34, 4.994, 23.214], [6.197, 10.248, 22.931], [8.968, 4.993, 24.682], [3.671, 6.754, 22.738], [10.335, 1.499, 23.215], [9.545, 3.089, 18.55], [5.083, 8.5, 23.224], [3.669, 10.252, 22.736], [7.67, 10.248, 24.316], [8.93, 3.239, 22.73], [4.603, 3.416, 17.076], [7.673, 6.747, 24.316], [7.674, 3.244, 24.314], [3.095, 0.524, 19.454], [7.391, 7.577, 19.614], [3.712, 8.504, 24.696], [8.672, 6.477, 20.529], [7.621, 4.666, 20.384], [8.923, 6.749, 22.731], [6.867, 8.888, 18.258], [8.553, 0.192, 20.588], [1.271, 8.499, 24.743], [10.187, 4.967, 21.14], [2.42, 6.749, 24.32], [9.201, 3.345, 20.503], [6.206, 3.247, 22.923], [10.133, 1.556, 21.071], [5.839, 10.22, 14.774], [0.958, 7.485, 19.744], [0.957, 3.247, 22.923], [6.529, 4.995, 24.744], [2.924, 9.62, 18.089], [6.741, 10.095, 20.088], [8.387, 8.568, 16.929], [2.422, 3.247, 24.317], [4.975, 4.955, 21.086], [4.878, 9.273, 18.649], [0.95, 6.749, 22.93], [4.999, 8.358, 21.216], [0.948, 10.25, 22.93], [3.941, 6.703, 20.55], [2.418, 10.25, 24.32], [8.964, 8.499, 24.686], [2.149, 5.93, 20.225], [10.098, 9.616, 16.897], [3.713, 1.499, 24.692], [3.678, 3.245, 22.734], [8.136, 1.915, 17.691], [6.198, 6.75, 22.932], [1.277, 4.996, 24.743], [10.334, 8.5, 23.216], [5.089, 4.996, 23.219], [5.949, 7.51, 16.864], [6.456, 3.106, 18.08], [10.081, 8.308, 20.991], [8.92, 10.25, 22.729], [0.089, 8.868, 15.206], [5.074, 1.672, 21.05], [6.524, 8.498, 24.746], [2.799, 8.412, 19.883], [1.004, 8.706, 18.1], [1.271, 1.502, 24.744], [7.647, 1.998, 20.229], [4.685, 10.196, 20.463], [3.402, 7.602, 16.844], [3.717, 4.998, 24.688], [8.963, 1.494, 24.689], [2.28, 2.885, 20.46], [7.787, 8.659, 14.429], [10.027, 5.106, 16.41], [4.184, 3.429, 18.968], [5.424, 0.467, 16.016], [1.44, 0.513, 16.945], [4.067, 10.429, 16.513], [2.685, 2.69, 16.516], [5.471, 6.581, 13.795], [5.288, 1.995, 15.792], [6.532, 0.341, 17.142], [9.18, 0.818, 16.18], [8.963, 0.081, 18.667], [1.776, 1.608, 15.849], [2.461, 8.825, 14.396], [4.611, 5.355, 16.494], [8.673, 0.957, 13.805], [4.645, 6.763, 17.2], [0.352, 5.619, 14.054], [7.31, 4.856, 13.615], [5.96, 5.412, 13.045], [8.376, 3.027, 15.983]]}, "structure_after_r2SCAN": {"cell_angstrom": [10.5, 10.5, 30.0], "elements": "Si O O Si Si Si Si O O Si Si O Si O O O O O O Si O O Si O O O O Si O Si O Si O O O O O O Si O O O Si O Si O Si Si O Si O Si Si O O Si O O O O O O O Si O Si O O O O O O O O O Hf Hf Hf O O O Hf O Hf O Hf O Hf Hf Hf O O O Hf O O Hf Hf O O Hf Hf O O O Hf O O Hf O O Hf O O O O O Hf Hf O O Hf O O Hf O O Hf Hf O O O O O O O O O O O Hf O O O Ba Ba Ba O P O O O O O O O O P Ba O O P O O P O", "tags": "0001100000110101011101100110010111110111010011111000110111100100101010101212122222122221221121121121212111221112112121221122122221112112112111221111111111111111111111", "positions_angstrom": [[0.76, 0.581, 5.947], [4.452, 4.374, 8.113], [8.65, 3.185, 6.836], [3.657, 3.649, 12.186], [9.989, 5.052, 10.449], [4.683, 7.5, 6.647], [5.706, 1.906, 6.04], [0.191, 9.733, 6.654], [2.17, 0.05, 5.295], [8.631, 1.666, 6.247], [6.032, 6.964, 10.541], [4.445, 6.979, 10.317], [9.533, 9.768, 7.796], [2.612, 4.495, 13.04], [4.379, 6.017, 6.034], [0.768, 4.485, 11.278], [1.183, 1.844, 6.872], [1.674, 0.484, 10.91], [1.6, 6.783, 12.119], [8.176, 1.141, 12.094], [5.341, 3.475, 5.775], [5.666, 10.096, 9.38], [8.388, 3.855, 12.716], [3.704, 10.429, 7.55], [3.813, 7.754, 8.002], [4.229, 10.142, 11.552], [10.261, 6.657, 10.197], [9.352, 4.511, 7.44], [2.787, 3.875, 6.136], [1.206, 5.246, 12.714], [4.206, 8.718, 5.656], [9.121, 1.729, 14.876], [10.316, 9.968, 9.191], [9.346, 3.134, 13.752], [2.031, 0.568, 14.306], [6.92, 0.25, 11.624], [7.197, 1.58, 5.497], [6.31, 8.361, 11.317], [3.21, 4.354, 9.179], [8.836, 4.904, 11.565], [8.646, 0.603, 7.49], [3.776, 4.105, 10.643], [1.56, 3.396, 7.084], [2.054, 3.38, 8.629], [3.186, 7.206, 9.347], [5.102, 4.006, 12.878], [0.855, 7.605, 10.938], [3.227, 0.884, 11.122], [2.038, 8.158, 9.949], [7.62, 7.162, 7.795], [9.89, 1.242, 5.254], [4.726, 0.668, 8.58], [5.752, 9.864, 11.001], [3.396, 2.07, 12.196], [8.622, 8.436, 7.792], [0.181, 10.369, 10.715], [7.026, 6.825, 9.278], [3.844, 1.417, 9.702], [7.661, 2.66, 11.882], [9.582, 4.357, 9.036], [0.354, 4.46, 6.805], [0.158, 8.946, 11.534], [4.675, 0.869, 5.32], [4.265, 4.461, 6.489], [9.513, 0.854, 11.21], [3.661, 10.243, 5.925], [2.468, 5.792, 9.11], [8.454, 5.859, 7.211], [6.308, 5.67, 11.479], [5.608, 1.663, 7.657], [0.249, 1.985, 15.342], [6.298, 7.531, 6.908], [4.382, 5.855, 18.393], [6.209, 0.903, 24.442], [9.655, 5.893, 18.664], [4.77, 0.902, 22.916], [5.607, 2.793, 19.855], [10.026, 4.398, 22.912], [5.883, 9.651, 22.629], [8.653, 4.396, 24.38], [3.357, 6.158, 22.437], [10.021, 0.902, 22.913], [9.321, 2.544, 18.316], [4.768, 7.904, 22.922], [3.355, 9.655, 22.434], [7.356, 9.651, 24.014], [8.615, 2.642, 22.429], [4.388, 2.929, 16.817], [7.359, 6.15, 24.014], [7.359, 2.647, 24.012], [2.834, -0.024, 19.15], [7.135, 6.984, 19.262], [3.397, 7.907, 24.394], [8.389, 5.906, 20.233], [7.329, 4.098, 20.111], [8.609, 6.152, 22.43], [6.613, 8.339, 17.95], [8.286, -0.415, 20.301], [0.957, 7.902, 24.441], [9.895, 4.384, 20.833], [2.106, 6.152, 24.019], [8.898, 2.766, 20.252], [5.892, 2.65, 22.621], [9.824, 0.958, 20.782], [5.661, 9.774, 14.47], [0.678, 6.984, 19.427], [0.642, 2.65, 22.621], [6.214, 4.398, 24.442], [2.681, 9.092, 17.788], [6.478, 9.492, 19.802], [8.148, 8.079, 16.599], [2.108, 2.65, 24.015], [4.66, 4.382, 20.787], [4.615, 8.732, 18.346], [0.635, 6.152, 22.628], [4.712, 7.759, 20.908], [0.633, 9.653, 22.628], [3.638, 6.125, 20.25], [2.104, 9.653, 24.018], [8.649, 7.902, 24.384], [1.837, 5.401, 19.86], [9.839, 9.156, 16.628], [3.399, 0.902, 24.39], [3.364, 2.648, 22.433], [7.865, 1.408, 17.5], [5.884, 6.153, 22.63], [0.962, 4.399, 24.441], [10.02, 7.903, 22.914], [4.775, 4.399, 22.917], [5.696, 6.974, 16.604], [6.193, 2.622, 17.819], [9.769, 7.756, 20.686], [8.605, 9.653, 22.427], [-0.209, 8.557, 14.871], [4.806, 1.082, 20.751], [6.209, 7.901, 24.444], [2.52, 7.888, 19.589], [0.754, 8.16, 17.747], [0.956, 0.905, 24.443], [7.369, 1.409, 19.843], [4.416, 9.609, 20.171], [3.154, 7.085, 16.544], [3.402, 4.401, 24.386], [8.649, 0.897, 24.387], [1.968, 2.321, 20.138], [7.722, 8.325, 14.098], [9.79, 4.661, 16.289], [3.907, 2.889, 18.688], [5.208, -0.028, 15.723], [1.247, -0.008, 16.627], [3.846, 9.899, 16.179], [2.489, 2.186, 16.295], [5.391, 6.474, 13.676], [5.055, 1.501, 15.53], [6.282, -0.169, 16.877], [8.956, 0.408, 15.98], [8.709, -0.498, 18.388], [1.567, 1.154, 15.603], [2.274, 8.474, 14.283], [4.36, 4.85, 16.162], [8.543, 0.763, 13.615], [4.386, 6.235, 16.906], [0.282, 5.448, 13.95], [7.294, 4.798, 13.564], [5.942, 5.311, 12.973], [8.119, 2.62, 15.838]]}, "run_times": ["melt and quench of 2 cells with the learned potential PET-MAD, 64 runs (166 atoms): 2,567 to 7,205 s each on 4 vCPUs (AMD EPYC, Intel Xeon).", "r²SCAN relaxation, 128 runs (166 atoms): 124 to 1,775 s each on 16 vCPUs (AMD EPYC, Intel Xeon).", "HSE06 single point, 4 runs (166 atoms): 391 to 830 s each on 16 vCPUs (AMD EPYC)."]}